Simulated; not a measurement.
{"formula": "C6H18MnN4Se3Sn", "space_group": "P-1", "property": "surface energy and band edges", "of": {"face": "(1 0 0)", "termination": "half a plane of H, with 2 H at 0.23 Å, half a plane of H at 0.57 Å and H at 0.77 Å beneath it as cut"}, "method": {"name": "r²SCAN+rVV10 on a slab", "program": "dft"}, "notes": ["The cut isn't flat, but goes round some atoms.", "The slab is bare and stoichiometric. A learned potential (PET-OMat) chose its cut and starting positions, from which r²SCAN+rVV10 relaxed it.", "The values leave out spin–orbit coupling.", "The remaining notes are on the crystal's structure and ground state.", "Without a U, the gap in r²SCAN+rVV10 of a compound with moments on an open d shell can be several times too narrow.", "r²SCAN+rVV10 can choose the wrong magnetic order, or give one to a crystal that really has none."], "caution": "Some of these results are doubtful; see the notes after them.", "structure": {"cell": {"a": 7.692, "b": 8.119, "c": 12.379, "alpha": 96.93, "beta": 105.54, "gamma": 107.49}, "sites": [["N", "2i", 0.0369, 0.1814, 0.2324], ["N", "2i", 0.2268, 0.8294, 0.643], ["N", "2i", 0.3333, 0.642, 0.8125], ["N", "2i", 0.3437, 0.1568, 0.795], ["H", "2i", 0.0206, 0.2481, 0.5054], ["H", "2i", 0.0249, 0.9518, 0.5899], ["H", "2i", 0.0665, 0.0666, 0.2277], ["H", "2i", 0.108, 0.2539, 0.1854], ["H", "2i", 0.1116, 0.4125, 0.3546], ["H", "2i", 0.1196, 0.554, 0.5923], ["H", "2i", 0.2107, 0.5339, 0.7957], ["H", "2i", 0.2531, 0.2815, 0.3984], ["H", "2i", 0.2302, 0.1989, 0.7941], ["H", "2i", 0.2557, 0.1908, 0.6264], ["H", "2i", 0.3013, 0.6569, 0.5349], ["H", "2i", 0.3519, 0.9724, 0.5333], ["H", "2i", 0.418, 0.5064, 0.6876], ["H", "2i", 0.4316, 0.6296, 0.8818], ["H", "2i", 0.4606, 0.2462, 0.8577], ["H", "2i", 0.4572, 0.2632, 0.2644], ["H", "2i", 0.5075, 0.2575, 0.6877], ["H", "2i", 0.5133, 0.9691, 0.6645], ["Mn", "2i", 0.2844, 0.896, 0.8439], ["Sn", "2i", 0.0999, 0.7088, 0.0974], ["C", "2i", 0.0283, 0.8177, 0.5859], ["C", "2i", 0.1068, 0.2762, 0.3532], ["C", "2i", 0.2569, 0.6619, 0.6122], ["C", "2i", 0.3712, 0.1567, 0.6809], ["C", "2i", 0.3723, 0.9789, 0.6254], ["C", "2i", 0.4013, 0.6335, 0.7121], ["Se", "2i", 0.0814, 0.7542, 0.2939], ["Se", "2i", 0.2349, 0.4567, 0.0574], ["Se", "2i", 0.2905, 0.9867, 0.0537]], "relaxed_in": "r²SCAN+rVV10", "starting_structure": "a measured one from the Crystallography Open Database", "slab": {"atoms": 132, "thickness_A": 13.9, "surface_cell": {"a": 8.12, "b": 12.38, "gamma": 96.9}}}, "values": {"surface_energy_J_per_m2": null, "ionisation_energy_eV": null, "electron_affinity_eV": null}, "ground_state": {"method": "r²SCAN+rVV10", "program": "dft", "energy_above_hull_meV_per_atom": 74, "magnetic_order": "antiferromagnetic"}, "notes_on_the_results": {"notes": ["More than 3.5 Å below the face, neighbouring atoms move 0.5 Å against each other as the slab relaxes, so it may no longer be a piece of this crystal. So its figures are unreliable, and none is given as a value.", "The cut breaks 2.0 Mn–Se (2.97 Å) bonds per nm², besides 2.0 H···Se (2.66 Å) hydrogen bonds, for the two new faces together."], "on_the_method": {"known_error": "None applies, since it gives no value."}}, "run_times": {"this_property": ["The learned potential PET-OMat, first guess at the structure, which DFT may not use (66 atoms): 21 s on 4 vCPUs (Intel Xeon).", "The learned potential PET-OMat, screening and relaxations of candidate slabs, 6 runs: from 8 s (at most 96 atoms) to 24 min (at most 200 atoms, 12 faces) on 16 vCPUs, summing to 45 min.", "r²SCAN+rVV10 relaxation in a fixed cell, 5 runs (spin-polarised, cell with vacuum): from 47 s (66 atoms, 6 k-points, 6 steps) to 10 min (198 atoms, 4 k-points, 19 steps) on 16 vCPUs (AMD EPYC), summing to 19 min.", "r²SCAN+rVV10 single point, 9 runs (spin-polarised): from 20 s (66 atoms, 4 k-points, cell with vacuum) to 2.6 min (198 atoms, 6 k-points, cell with vacuum) on 16 vCPUs (AMD EPYC), summing to 7.4 min.", "r²SCAN+rVV10 single point with band energies, 3 runs (spin-polarised): from 26 s (66 atoms, 18 k-points, bands at 1 k-point) to 6.4 min (198 atoms, 6 k-points, bands at 17 k-points, cell with vacuum) on 16 vCPUs (AMD EPYC), summing to 8.9 min.", "HSE06 single point with band energies (66 atoms, 18 k-points, bands at 2 k-points, spin-polarised): 2.4 min on 32 vCPUs (Intel Xeon).", "HSE06 single point (66 atoms, 4 k-points, spin-polarised, cell with vacuum): 59 s on 16 vCPUs (AMD EPYC).", "Together these used 23 vCPU-hours.", "These runs were for 3 cuts of its faces together."]}}